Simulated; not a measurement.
{"formula": "NbSiO4", "space_group": "I4_1/amd", "property": "electronic permittivity and Born charges", "method": {"name": "HSE06 perturbation theory, with the ions held, on the structure from r²SCAN, in its magnetic order", "program": "dft", "known_error": "In our tests of HSE06 on 15 magnetic insulators, beside four in which it gave no value or didn't finish, the electronic permittivity was typically 6% from the measured one, and no crystal's mean error was much over 10%, except in two compounds of Eu, whose values were 20 and 51% too high, but no tested crystal had a moment on a 4d or 5d metal."}, "notes": ["The indices and the reflectance, at normal incidence, hold well below the gap and above the vibrations, and the polarisability is by Clausius and Mossotti's relation. A single permittivity is a mean over directions, and the single index and the reflectance follow from the mean electronic permittivity. The principal indices are listed lowest first, and the birefringence is their spread.", "Tensors have x along a and y in the plane of a and b, and a Born tensor is that of the atom at its site's listed position, with a row for each direction of the field.", "The structure's stability wasn't tested in HSE06.", "The remaining notes are on the crystal's structure and ground state.", "r²SCAN can choose the wrong magnetic order, or give one to a crystal that really has none."], "caution": "Some of these results are doubtful; see the notes after them.", "structure": {"origin_choice": 2, "cell": {"a": 6.612, "c": 5.861}, "sites": [["Nb", "4a", 0, 0.75, 0.125], ["Si", "4b", 0, 0.25, 0.375], ["O", "16h", 0, 0.0702, 0.1876]], "relaxed_in": "r²SCAN", "starting_structure": "a calculated one from the Alexandria database"}, "values": {"electronic_permittivity": 4.11, "refractive_index": 2.03, "principal_refractive_indices": [1.99, 1.99, 2.1], "birefringence": 0.111, "reflectance_below_the_gap": 0.115, "electronic_polarisability_Å3_per_formula_unit": 7.78, "electronic_permittivity_tensor": [[3.96, 0, 0], [0, 3.96, 0], [0, 0, 4.41]], "born_charges_e": [{"site": "Nb", "mean": 4.79, "tensor": [[4.76, 0, 0], [0, 4.76, 0], [0, 0, 4.84]]}, {"site": "Si", "mean": 3.48, "tensor": [[2.9, 0, 0], [0, 2.9, 0], [0, 0, 4.65]]}, {"site": "O", "mean": -2.07, "tensor": [[-0.97, 0, 0], [0, -2.86, -0.16], [0, 0.03, -2.37]]}]}, "ground_state": {"method": "r²SCAN", "program": "dft", "energy_above_hull_meV_per_atom": 101, "magnetic_order": "antiferromagnetic"}, "notes_on_the_results": {"notes": ["Where the gap without exact exchange is narrow or closed, as it is here, HSE06's electronic permittivity can be far off.", "The remaining notes are on the crystal's structure and ground state.", "Without a U, the gap in r²SCAN of a compound with moments on an open d shell can be several times too narrow."]}, "run_times": {"this_property": ["HSE06 single point (12 atoms, 4×4×4 k-mesh, spin-polarised): 24 s on 16 vCPUs (AMD EPYC).", "HSE06 DFPT permittivity and Born charges with their ground state (12 atoms, 4×4×4 k-mesh, further k-points of its own for the field's response, spin-polarised): 1.9 min on 32 vCPUs (AMD EPYC).", "Together these used 68 vCPU-minutes."]}}